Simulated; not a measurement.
{"formula": "RbNaBeCl4", "space_group": "P2_1/m", "property": "spin–orbit splittings at the band edges", "method": {"name": "r²SCAN with spin–orbit coupling", "program": "dft", "known_error": "In our tests on 11 semiconductors with no atom heavier than tellurium, r²SCAN's split-off energies were typically 5% under the measured ones (in Carrier and Wei, arXiv:cond-mat/0403409), while its gaps are usually too narrow, and its spin splittings have had only one test against measurement (Sakano et al., arXiv:1205.3005)."}, "notes": ["The bands, and so the gap, were made self-consistent with spin–orbit coupling, with no atom moved.", "The crystal has an inversion, which with time reversal keeps every level twofold, so no band's spins are split.", "The remaining notes are on the crystal's structure and ground state.", "The gap of a halide in r²SCAN+rVV10 is typically 25 to 35% too narrow, by our tests."], "structure": {"cell": {"a": 6.199, "b": 6.727, "c": 8.69, "beta": 109.93}, "sites": [["Rb", "2e", 0.2134, 0.25, 0.4246], ["Na", "2e", 0.2839, 0.25, 0.9559], ["Be", "2e", 0.6998, 0.25, 0.8144], ["Cl", "2e", 0.8829, 0.25, 0.6594], ["Cl", "2e", 0.9048, 0.25, 0.0492], ["Cl", "4f", 0.5092, 0.508, 0.2285]], "relaxed_in": "r²SCAN+rVV10", "starting_structure": "a calculated one from the Alexandria database"}, "values": {"r²SCAN_gap_without_the_coupling_eV": 6.17, "r²SCAN_gap_with_the_coupling_eV": 6.16, "valence_top_at": "Γ", "conduction_bottom_at": "Γ", "valence_spin_splitting_meV": 0, "valence_spin_splitting_coefficient_α_eV_Å": 0, "conduction_spin_splitting_meV": 0, "conduction_spin_splitting_coefficient_α_eV_Å": 0}, "ground_state": {"method": "r²SCAN+rVV10", "program": "dft", "energy_above_hull_meV_per_atom": 5, "magnetic_order": "none"}, "notes_on_the_results": {"notes": ["Without the coupling, neither edge is a threefold level that lies clear of the other bands, so no split-off energy is given."]}, "run_times": {"this_property": ["r²SCAN single point (14 atoms, 30 k-points): 13 s on 4 vCPUs (Intel Xeon).", "r²SCAN single point (14 atoms, 120 k-points): 4 s on 16 vCPUs (AMD EPYC).", "r²SCAN single point with band energies (14 atoms, 30 k-points, bands at 86 k-points): 12 s on 16 vCPUs (Intel Xeon).", "r²SCAN single point with band energies (14 atoms, 30 k-points, bands at 5 k-points): 12 s on 4 vCPUs (Intel Xeon).", "r²SCAN+SOC single point with band energies (14 atoms, 30 k-points, with a search for the band edges over many further k-points): 19 s on 16 vCPUs (Intel Xeon).", "Together these used 11 vCPU-minutes."]}}